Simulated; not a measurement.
{"formula": "Co(VO)2(PO4)2·4H2O", "space_group": "P-1", "property": "band gap and magnetic moments under pressure", "method": {"name": "r²SCAN+U (U = 2.3 eV on Co and 1 eV on V), from cells of slightly less and more volume with the shape and atoms relaxed, at 0 K", "program": "dft", "known_error": "In our tests of r²SCAN on nine mostly stiff crystals without moments, the gap's dE/d ln V was on average 1.0 eV from the measured one and its dE/dP 7 meV per GPa, though a soft crystal's error per GPa can be many times that, and those tests say nothing of a magnet's slopes."}, "notes": ["The remaining notes are on the crystal's structure and ground state.", "The crystal's structure is within 0.1 Å of space group I4/m.", "In our tests on oxides, the gap in r²SCAN with a U missed measured ones by 0.5 eV on average, and was about as often too wide as too narrow.", "r²SCAN+U can choose the wrong magnetic order, or give one to a crystal that really has none.", "With a U, an order of the d orbitals can distort a crystal far more than it really does."], "caution": "Some of these results are doubtful; see the notes after them.", "structure": {"cell": {"a": 6.252, "b": 6.252, "c": 7.977, "alpha": 112.9, "beta": 112.57, "gamma": 90.01}, "sites": [["Co", "1a", 0, 0, 0], ["V", "2i", 0.2756, 0.2764, 0.5533], ["H", "2i", 0.1179, 0.3042, 0.885], ["H", "2i", 0.2428, 0.4178, 0.1232], ["H", "2i", 0.2983, 0.7601, 0.8815], ["H", "2i", 0.4193, 0.8827, 0.1199], ["P", "2i", 0.2501, 0.7498, 0.5001], ["O", "2i", 0.0137, 0.2968, 0.6372], ["O", "2i", 0.1581, 0.1575, 0.3138], ["O", "2i", 0.1917, 0.2702, 0.002], ["O", "2i", 0.2698, 0.8097, 0.0023], ["O", "2i", 0.2952, 0.6211, 0.6372], ["O", "2i", 0.3387, 0.0147, 0.6367], ["O", "2i", 0.3806, 0.6598, 0.3637]], "relaxed_in": "r²SCAN+U (U = 2.3 eV on Co and 1 eV on V)", "starting_structure": "a measured one from the Crystallography Open Database"}, "values": {"gap_slope_with_pressure_meV_per_GPa": 6.7, "gap_slope_with_log_volume_eV": -0.53, "least_direct_gap_slope_with_log_volume_eV": -0.53, "log_moment_slope_with_log_volume": 0.13, "hydrostatic_bulk_modulus_GPa": 79.2}, "ground_state": {"method": "r²SCAN+U", "program": "dft", "energy_above_hull_meV_per_atom": 0, "band_gap_eV": 2.4, "magnetic_order": "antiferromagnetic", "kind_of_order_is_decided_in_this_method": false}, "notes_on_the_results": {"notes": ["With 2% less and more volume (steps of 0.02 in ln V), and the shape and atoms relaxed, in the same magnetic order, the pressure changes by +1.66 and −1.51 GPa, which is a bulk modulus of 79.2 GPa. Each 1% of volume changes a by 0.28%, b by 0.28% and c by 0.41%, and the angles too.", "The r²SCAN+U gap changes by +10 meV when squeezed and by −11 meV when stretched, so dE/d ln V is −0.53 eV and dE/dP is 6.7 meV per GPa.", "The gap stays direct, so the least direct gap has nearly the same slope.", "The integral of the spin density's size, which is 0.21 μB per atom, changes by −0.26% when squeezed and by +0.26% when stretched, so d ln m/d ln V is 0.13.", "A slope of under 1 eV in the volume is within the method's error, so even its sign is unsure.", "The remaining notes are on the crystal's structure and ground state.", "The crystal's relaxation began in space group I4/m with 27 atoms in the primitive cell, and didn't keep that symmetry.", "The magnetic order is undecided, since the lowest states are too close to rank with confidence.", "The gap depends on the order: in r²SCAN+U and on the same k-points, another state, with a net moment of 5.0 μB per formula unit, has a gap that is 0.21 eV narrower."]}, "run_times": {"this_property": ["r²SCAN+U relaxation in a fixed cell, 9 runs (54 atoms, 90 k-points, spin-polarised): from 82 s (2 steps) to 4.2 min (6 steps) on 16 vCPUs (AMD EPYC), summing to 26 min.", "r²SCAN+U single point with band energies, 3 runs (54 atoms, 90 k-points, bands at 50 k-points, spin-polarised): 73 s to 2.0 min each on 16 vCPUs (AMD EPYC), summing to 4.6 min.", "Together these used 8.1 vCPU-hours."]}}